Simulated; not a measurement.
{"material": "Cu5As2", "space_group": "Ibam (72)", "method": "Plane-wave PAW DFT in our DFT code, on a perfect, fully ordered crystal, which may really be disordered, or stable only at another pressure or temperature. The main method, r²SCAN, relaxed it at 0 K within its space group, and searched its primitive cell for a lower electronic or magnetic state. Its Fermi surface is in r²SCAN, PBEsol, LAK (the meta-GGA of Lebeda, Aschebrock and Kümmel), HSE06 and r²SCAN with spin–orbit coupling, all from that structure and any moments, with no further search. Spin–orbit coupling is left out unless it's named. The interpolated bands were cut into sheets at a row of energies, for a thermal mean at 295 K, and Chambers's formula was summed over the electrons' semiclassical orbits on them, without magnetic breakdown. Except in any section on phonons, the scattering isn't calculated. Every state is assumed to have either the same mean free path λ or the same relaxation time, whose size then cancels from the weak-field Hall coefficient. In r²SCAN, PBEsol, LAK, HSE06 and r²SCAN with spin–orbit coupling the sheets are the program's coarser ones, since the run with the usual ones failed. The Hall tensors for assumed scattering in r²SCAN, PBEsol, LAK, HSE06 and r²SCAN with spin–orbit coupling, at 295 K, and any bands' parts of them, come instead from further runs, in which our own code summed the weak-field limit of Chambers's formula over the sheets' triangles, with no orbits. Those sheets were cut at the usual accuracy, though in r²SCAN, LAK, HSE06 and r²SCAN with spin–orbit coupling without the program's optional refinement.", "definitions": "The Hall tensor R is that of E = (R B) × J, and is negative for electrons. Its mean is a third of its trace. The Hall density is 1/|eR|, from that mean, and counts the carriers only for a single round pocket. ρλ is the resistivity times an equal path, and its mean is that of the mean conductivity. The Hall mobility is the size of the mean R over the mean resistivity, so in an anisotropic metal it mixes directions. It's left out where the anisotropy is extreme, or puts it above the mobility for every choice of axes. The ballistic conductance is per area of the named plane. x lies along a, y in the plane of a and b, and z at right angles to both.", "tests": "Our tests, as shares of a Hall tensor's largest component (or of 0.5e-10 m³/C, if that is more), for assumed scattering: in the main method, finer meshes and sheets moved about 4,000 metals' tensors at 0 K by a median 0.3%, about one in 100 by over 10%, and the worst by 56%. Our own sum over the triangles stands in for the orbits where the usual sheets failed, where ρλ differs over tenfold between directions, or where the tensors at 0 and 295 K lie very far apart. In PBEsol, VASP with BoltzTraP2 repeated 131 cells of up to 8 atoms within a median 2.5% for equal paths and 5% for equal times, though a tenth were over about 20% off, and the worst 73%. The finer settings moved the mean transverse magnetoresistance at 100 T nm by a median 0.3% of itself and up to 20%, where it's over 0.001%. HSE06's k-mesh is twice as coarse as the others', and neither it nor the phonons' meshes were tested.", "lab_check": "Our Hall coefficients missed their lab check, which was fixed beforehand for equal paths. In 15 nonmagnetic compounds at room temperature, two of them silicides and none an aluminide, the main method's differed from the measured ones by a median 59%, with one sign wrong, and 5 of 14 elements' signs were wrong too. For equal times the compounds' differed by 57%, with no sign wrong. With the phonons' own scattering they differed by 39%, with no sign wrong, in the 14 that gave a value. Most of the measurements are of films or were read off figures, and three doubtful ones were left out. Other studies of three of our worst misses, which we looked for only afterwards, differ from those used by up to tenfold and lie nearer to ours, so these figures may overstate our errors up to twofold.", "doubts": ["Some of these results are doubtful; see the notes after them."], "with_the_phonons'_scattering": "Its phonons weren't calculated, so its stability is unchecked too.", "Hall_coefficient_at_295_K_for_assumed_scattering_1e-10_m3_C": {"r²SCAN": {"equal_mean_free_paths": {"field along a": 1.03, "field along b": 0.907, "field along c": 1.21, "mean": 1.05}, "equal_relaxation_times": {"field along a": 0.772, "field along b": 0.718, "field along c": 1.23, "mean": 0.908}}, "PBEsol": {"equal_mean_free_paths": {"field along a": 1.35, "field along b": 0.748, "field along c": 1.14, "mean": 1.08}, "equal_relaxation_times": {"field along a": 1.24, "field along b": 0.873, "field along c": 1.33, "mean": 1.15}}, "LAK": {"equal_mean_free_paths": {"field along a": 1.03, "field along b": 1.17, "field along c": 1.6, "mean": 1.27}, "equal_relaxation_times": {"field along a": 0.806, "field along b": 0.651, "field along c": 1.5, "mean": 0.987}}, "HSE06": {"equal_mean_free_paths": {"field along a": 0.698, "field along b": 1.13, "field along c": 1.55, "mean": 1.13}, "equal_relaxation_times": {"field along a": 0.351, "field along b": 0.528, "field along c": 1.31, "mean": 0.729}}, "r²SCAN with spin–orbit coupling": {"equal_mean_free_paths": {"field along a": 1.15, "field along b": 0.898, "field along c": 1.31, "mean": 1.12}, "equal_relaxation_times": {"field along a": 0.782, "field along b": 0.747, "field along c": 1.22, "mean": 0.917}}}, "its_mean_for_equal_paths": {"sign": "All 5 methods with a value have it positive, though they share that assumption.", "range_across_methods_1e-10_m3_C": 0.22, "as_percent_of_their_mean_size": 19.0}, "from_that_mean": {"r²SCAN": {"sign": "as of holes", "Hall_density_1e22_per_cm3": 5.96, "Hall_density_per_atom": 0.801, "Hall_mobility_for_each_nm_of_path_cm2_V_s": 0.75}, "PBEsol": {"sign": "as of holes", "Hall_density_1e22_per_cm3": 5.78, "Hall_density_per_atom": 0.776, "Hall_mobility_for_each_nm_of_path_cm2_V_s": 0.811}, "LAK": {"sign": "as of holes", "Hall_density_1e22_per_cm3": 4.92, "Hall_density_per_atom": 0.66, "Hall_mobility_for_each_nm_of_path_cm2_V_s": 0.872}, "HSE06": {"sign": "as of holes", "Hall_density_1e22_per_cm3": 5.55, "Hall_density_per_atom": 0.744, "Hall_mobility_for_each_nm_of_path_cm2_V_s": 0.751}, "r²SCAN with spin–orbit coupling": {"sign": "as of holes", "Hall_density_1e22_per_cm3": 5.59, "Hall_density_per_atom": 0.75, "Hall_mobility_for_each_nm_of_path_cm2_V_s": 0.794}}, "by_band_in_r²SCAN_for_equal_paths": {"about": "The bands near the Fermi level, upwards in energy, but for those with next to no part. Two that a screw axis sticks together on a face of the zone count as one.", "bands": [{"percent_of_the_conductivity": 2.5, "part_of_the_mean_Hall_coefficient_1e-10_m3_C": 0.543}, {"percent_of_the_conductivity": 7.6, "part_of_the_mean_Hall_coefficient_1e-10_m3_C": 0.995}, {"percent_of_the_conductivity": 45.1, "part_of_the_mean_Hall_coefficient_1e-10_m3_C": 2.65}, {"percent_of_the_conductivity": 43.1, "part_of_the_mean_Hall_coefficient_1e-10_m3_C": -2.85}, {"percent_of_the_conductivity": 1.7, "part_of_the_mean_Hall_coefficient_1e-10_m3_C": -0.299}]}, "magnetoresistance": {"about": "The rise of the resistivity in a field, in % and to no finer than 0.001, for equal paths. It depends only on the field times the path. A mean is over fields and currents along x, y and z. These values have no lab check.", "transverse_mean": {"r²SCAN": {"100 T nm": 2.7, "1000 T nm": 64.0}, "PBEsol": {"100 T nm": 3.0, "1000 T nm": 67.0}, "LAK": {"100 T nm": 2.6, "1000 T nm": 64.0}, "HSE06": {"100 T nm": 2.6, "1000 T nm": 63.0}, "r²SCAN with spin–orbit coupling": {"100 T nm": 2.6, "1000 T nm": 64.0}}, "longitudinal_mean": {"r²SCAN": {"100 T nm": 2.1, "1000 T nm": 39.0}, "PBEsol": {"100 T nm": 2.4, "1000 T nm": 40.0}, "LAK": {"100 T nm": 1.9, "1000 T nm": 38.0}, "HSE06": {"100 T nm": 1.9, "1000 T nm": 38.0}, "r²SCAN with spin–orbit coupling": {"100 T nm": 2.0, "1000 T nm": 38.0}}, "in_r²SCAN_at_100_T_nm": {"field along x": {"current along x": 2.0, "current along y": 2.6, "current along z": 2.3}, "field along y": {"current along x": 2.6, "current along y": 2.0, "current along z": 3.2}, "field along z": {"current along x": 2.9, "current along y": 2.7, "current along z": 2.3}}}, "Fermi_surface": {"r²SCAN": {"rho_lambda_1e-16_ohm_m2": {"along a": 13.1, "along b": 14.3, "along c": 14.6, "mean": 14.0}, "mean_speed_1e5_m_s": 6.58, "ballistic_conductance_1e15_S_m2": {"(001)": 0.528, "(100)": 0.558, "(010)": 0.545, "(110)": 0.555, "(101)": 0.546, "(011)": 0.523, "(111)": 0.538}}, "PBEsol": {"rho_lambda_1e-16_ohm_m2": {"along a": 12.1, "along b": 13.5, "along c": 14.5, "mean": 13.3}, "mean_speed_1e5_m_s": 6.63, "ballistic_conductance_1e15_S_m2": {"(001)": 0.544, "(100)": 0.598, "(010)": 0.578, "(110)": 0.589, "(101)": 0.57, "(011)": 0.537, "(111)": 0.563}}, "LAK": {"rho_lambda_1e-16_ohm_m2": {"along a": 13.9, "along b": 15.3, "along c": 14.5, "mean": 14.5}, "mean_speed_1e5_m_s": 6.45, "ballistic_conductance_1e15_S_m2": {"(001)": 0.519, "(100)": 0.527, "(010)": 0.513, "(110)": 0.527, "(101)": 0.53, "(011)": 0.512, "(111)": 0.52}}, "HSE06": {"rho_lambda_1e-16_ohm_m2": {"along a": 14.2, "along b": 16.2, "along c": 14.6, "mean": 15.0}, "mean_speed_1e5_m_s": 7.77, "ballistic_conductance_1e15_S_m2": {"(001)": 0.511, "(100)": 0.514, "(010)": 0.49, "(110)": 0.512, "(101)": 0.517, "(011)": 0.501, "(111)": 0.508}}, "r²SCAN with spin–orbit coupling": {"rho_lambda_1e-16_ohm_m2": {"along a": 13.2, "along b": 14.4, "along c": 14.6, "mean": 14.1}, "mean_speed_1e5_m_s": 6.52, "ballistic_conductance_1e15_S_m2": {"(001)": 0.524, "(100)": 0.552, "(010)": 0.539, "(110)": 0.55, "(101)": 0.543, "(011)": 0.519, "(111)": 0.535}}}, "at_0_K": {"Hall_coefficient_1e-10_m3_C": {"r²SCAN": {"equal_mean_free_paths": {"field along a": 0.891, "field along b": 1.03, "field along c": 1.03, "mean": 0.984}, "equal_relaxation_times": {"field along a": 0.781, "field along b": 0.741, "field along c": 1.23, "mean": 0.919}}}, "largest_change_of_a_component_with_finer_meshes_and_sheets_in_r²SCAN": {"equal_mean_free_paths": {"1e-10_m3_C": 0.003, "percent_of_the_largest_component": 0.3}, "equal_relaxation_times": {"1e-10_m3_C": 0.002, "percent_of_the_largest_component": 0.2}}}, "copper_calculated_likewise": {"Hall_coefficient_at_295_K_1e-10_m3_C": {"with_the_phonons'_scattering": {"r²SCAN": -0.399, "PBEsol": -0.389, "RPBE": -0.477}, "equal_mean_free_paths": {"r²SCAN": -0.357, "PBEsol": -0.358, "LAK": -0.35, "HSE06": -0.375}, "equal_relaxation_times": {"r²SCAN": -0.452, "PBEsol": -0.453, "LAK": -0.444, "HSE06": -0.472}}, "transverse_magnetoresistance_at_100_T_nm_percent": {"r²SCAN": 0.027, "PBEsol": 0.027, "LAK": 0.027, "HSE06": 0.028}}, "structure_in_r²SCAN": {"conventional_cell": {"lengths_A": [5.9371, 11.4641, 5.5211], "angles_deg": [90.0, 90.0, 90.0]}, "primitive_vectors_A": [[-2.9685, 5.7321, 2.7606], [2.9685, -5.7321, 2.7606], [2.9685, 5.7321, -2.7606]], "fractional_sites": [["Cu", 0.25, 0.25, 0.0], ["Cu", 0.75, 0.75, 0.0], ["Cu", 0.4801, 0.25, 0.2301], ["Cu", 0.0199, 0.25, 0.7699], ["Cu", 0.5199, 0.75, 0.7699], ["Cu", 0.9801, 0.75, 0.2301], ["Cu", 0.3962, 0.1907, 0.5868], ["Cu", 0.6038, 0.8093, 0.4132], ["Cu", 0.8962, 0.3093, 0.2055], ["Cu", 0.1038, 0.6907, 0.7945], ["As", 0.6172, 0.2241, 0.8413], ["As", 0.3828, 0.7759, 0.1587], ["As", 0.1172, 0.2759, 0.393], ["As", 0.8828, 0.7241, 0.607]]}, "notes_on_the_results": {"doubts": ["In HSE06 the program warned of a possible lower state, with a gap or unpaired spins, though true metals can get that warning too. None was searched for.", "In r²SCAN its bands' parts of the mean Hall coefficient for equal paths nearly cancel, so unequal scattering could change even its sign."]}, "run_times": ["relaxation of the crystal in our DFT code, with no result as it ran out of memory: 1,171 s on 32 vCPUs (AMD EPYC 9755).", "r²SCAN relaxation of the crystal, with a search for lower electronic states, in our DFT code (14 atoms): 2,117 s on 60 vCPUs (Intel Xeon).", "r²SCAN Fermi sheets at 295 K, with their orbits in a magnetic field, in our DFT code, in which at least one calculation stopped for want of memory: 237 s on 16 vCPUs (Intel Xeon).", "r²SCAN Fermi sheets at 295 K, with their orbits in a magnetic field, in our DFT code (14 atoms): 174 s on 16 vCPUs (Intel Xeon).", "r²SCAN Fermi sheets at 0 K, with their orbits in a magnetic field, in our DFT code, 2 runs (14 atoms): 62 to 160 s each on 16 vCPUs (AMD EPYC).", "PBEsol Fermi sheets at 295 K, with their orbits in a magnetic field, in our DFT code, in which at least one calculation stopped for want of memory: 141 s on 16 vCPUs (AMD EPYC).", "PBEsol Fermi sheets at 295 K, with their orbits in a magnetic field, in our DFT code (14 atoms): 254 s on 16 vCPUs (Intel Xeon).", "LAK Fermi sheets at 295 K, with their orbits in a magnetic field, in our DFT code, in which at least one calculation stopped for want of memory: 175 s on 16 vCPUs (AMD EPYC).", "LAK Fermi sheets at 295 K, with their orbits in a magnetic field, in our DFT code (14 atoms): 174 s on 16 vCPUs (AMD EPYC 9755).", "HSE06 Fermi sheets at 295 K, with their orbits in a magnetic field, in our DFT code, in which at least one calculation stopped for want of memory: 446 s on 16 vCPUs (AMD EPYC).", "HSE06 Fermi sheets at 295 K, with their orbits in a magnetic field, in our DFT code (14 atoms): 287 s on 16 vCPUs (AMD EPYC 9755).", "r²SCAN with spin–orbit coupling Fermi sheets at 295 K, with their orbits in a magnetic field, in our DFT code, in which at least one calculation stopped for want of memory: 718 s on 16 vCPUs (Intel Xeon).", "r²SCAN with spin–orbit coupling Fermi sheets at 295 K, with their orbits in a magnetic field, in our DFT code (14 atoms): 689 s on 16 vCPUs (Intel Xeon).", "r²SCAN Fermi sheets at 295 K, for the sum over their triangles, in our DFT code (14 atoms): 158 s on 16 vCPUs (AMD EPYC).", "PBEsol Fermi sheets at 295 K, for the sum over their triangles, in our DFT code, 2 runs (14 atoms): 107 to 913 s each on 16 vCPUs (AMD EPYC).", "LAK Fermi sheets at 295 K, for the sum over their triangles, in our DFT code (14 atoms): 132 s on 16 vCPUs (Intel Xeon).", "HSE06 Fermi sheets at 295 K, for the sum over their triangles, in our DFT code (14 atoms): 348 s on 16 vCPUs (Intel Xeon).", "r²SCAN with spin–orbit coupling Fermi sheets at 295 K, for the sum over their triangles, in our DFT code, in which at least one calculation stopped for want of memory: 255 s on 16 vCPUs (AMD EPYC).", "r²SCAN with spin–orbit coupling Fermi sheets at 295 K, for the sum over their triangles, in our DFT code (14 atoms): 202 s on 32 vCPUs (AMD EPYC)."]}